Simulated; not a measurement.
{"formula": "K2GePoO6", "space_group": "R3", "property": "spin–orbit splittings at the band edges", "method": {"name": "r²SCAN with spin–orbit coupling", "program": "dft", "known_error": "In our tests on 11 semiconductors with no atom heavier than tellurium, r²SCAN's split-off energies were typically 5% under the measured ones (in Carrier and Wei, arXiv:cond-mat/0403409), while its gaps are usually too narrow, and its spin splittings have had only one test against measurement (Sakano et al., arXiv:1205.3005)."}, "notes": ["The bands, and so the gap, were made self-consistent with spin–orbit coupling, with no atom moved.", "Coordinates of k are in the reciprocal axes of the conventional cell.", "The remaining notes are on the crystal's structure and ground state.", "Nearly all the compounds of Po from which the hull is built are copies of like elements' compounds, so a missing competing phase is likelier than usual."], "caution": "The crystal's structure or ground state is in some doubt; see the notes after the results.", "structure": {"cell": {"a": 5.344, "c": 18.341}, "sites": [["K", "3a", 0, 0, 0], ["K", "3a", 0, 0, 0.2837], ["Ge", "3a", 0, 0, 0.4783], ["Po", "3a", 0, 0, 0.806], ["O", "9b", 0.0139, 0.4074, 0.2041], ["O", "9b", 0.0238, 0.6171, 0.0803]], "relaxed_in": "r²SCAN", "starting_structure": "a guess, made by putting other elements into another crystal's structure, with its cell estimated from like compounds, by learned potentials and a fit to DFT's volumes"}, "values": {"r²SCAN_gap_without_the_coupling_eV": 1.95, "r²SCAN_gap_with_the_coupling_eV": 1.98, "valence_top_at": "near k = (0.14, 0.16, 0.98)", "conduction_bottom_at": "Γ", "valence_spin_splitting_meV": 3, "conduction_spin_splitting_meV": 0, "conduction_spin_splitting_coefficient_α_eV_Å": "under 0.05"}, "ground_state": {"method": "r²SCAN", "program": "dft", "energy_above_hull_meV_per_atom": 42, "magnetic_order": "none"}, "notes_on_the_results": {"notes": ["Without the coupling, neither edge is a threefold level that lies clear of the other bands, so no split-off energy is given.", "Spins at the valence edge: the band's two branches lie 3.1 meV apart. The edge is a valley away from the k-points at which time reversal makes them meet, so it has no linear coefficient. Of such points the band comes nearest to the edge at the zone-boundary point k = (0.5, 0, 0.5), 69 meV lower, near which its branches part by 2αk, with α of 0.13 eV Å roughly along [1 −3 0] and next to nothing across it.", "Spins at the conduction edge: the band's two branches lie within 1 meV of each other. Near Γ they have no splitting that is linear in k, or one with a coefficient under 0.05 eV Å. The fit gives about 0.007, which is too small to be resolved here.", "The remaining notes are on the crystal's structure and ground state.", "Spin–orbit coupling narrows the gap in r²SCAN little, if at all. In our tests on such compounds of Pb, Bi or Po, that gap was typically 20 to 30% narrower than HSE06's, which may itself be too wide."]}, "run_times": {"this_property": ["r²SCAN+SOC single point with band energies (10 atoms, 81 k-points, with a search for the band edges over many further k-points): 3.1 min on 16 vCPUs (Intel Xeon)."]}}